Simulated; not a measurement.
{"formula": "SmCu2O4", "space_group": "C2/c", "property": "relaxed structure and formation energy", "method": {"name": "r²SCAN", "program": "our DFT code", "known_error": "On compounds of trivalent lanthanides with 4f in the core in our tests, it missed measured volumes by 1.5% and five formation enthalpies by 0.1 eV per atom on average. Its competing phases and elements may have used any of our builds. Put on one zero, their energies agreed within 0.13 meV per atom in nine of ten, but about one magnetic run in fifty ended in another state."}, "notes": ["A learned potential took the relaxation's first steps, and DFT finished it. No distortion of lower symmetry was looked for, except any that an order of spins or orbitals brings, so the crystal may be unstable against one.", "The hull is built from a list of measured and predicted phases of these elements, in the same method. Most of those were relaxed by a learned potential and then loosely by DFT, which in a few left the potential's cell as it was.", "A label such as Cu1 counts that element's sites, in the structure's order.", "The formation energy is relative to rhombohedral Sm, fcc Cu and O₂ molecules.", "The relaxed crystal is itself among the listed phases, one from the Materials Project.", "Sm is calculated as trivalent, with its 4f electrons held in the core, so their moment and levels are left out. Its PAW file is pslibrary's, regenerated with an added f projector that was set by agreement with VASP.", "Holding 4f in the core leaves false steps in formation energy from one lanthanide to the next. In our tests against measurement, and relative to La₂O₃, the sesquioxides in plain r²SCAN are bound too weakly by 0.4 eV for each Pr, 0.25 for Nd and 0.1 for Sm, and too strongly by up to 0.1 for Tb to Er and 0.2 for Tm. Gd's and Lu's, with 4f in the valence, are 0.15 and 0.2 too weak on that scale. The steps are smaller in alloys. The energy above the hull mostly cancels these steps. A frozen 4f shell overstates the lanthanides' contraction. In our r²SCAN tests against measured cells, insulators' volumes were typically 2% too large with Pr or Nd and 1 to 2% too small with Dy to Tm, against 0.5% too large with Y, La or Lu. Sm's empty 4f level may really lie below the conduction band, and narrow the gap.", "r²SCAN can choose the wrong magnetic order, or give one to a crystal that really has none."], "caution": "Some of these results are doubtful; see the notes after them.", "structure": {"cell": {"a": 7.978, "b": 9.636, "c": 5.692, "beta": 133.78}, "sites": [["Sm", "4e", 0, 0.3755, 0.25], ["Cu", "4a", 0, 0, 0], ["Cu", "4c", 0.25, 0.25, 0], ["O", "8f", 0.1516, 0.1777, 0.1869], ["O", "8f", 0.2168, 0.4242, 0.1031]], "relaxed_in": "r²SCAN", "before_relaxation": {"source": "a calculated one from the Materials Project", "space_group": "C2/c", "cell": {"a": 8.012, "b": 9.641, "c": 5.689, "beta": 133.92}, "sites": [["Sm", "4e", 0, 0.3753, 0.25], ["Cu", "4a", 0, 0, 0], ["Cu", "4c", 0.25, 0.25, 0], ["O", "8f", 0.1501, 0.1776, 0.1855], ["O", "8f", 0.2162, 0.4243, 0.1031]]}}, "values": {"formation_energy_eV_per_atom": -1.882, "energy_above_hull_meV_per_atom": 0, "band_gap_eV": 0.42, "gap_is_direct": false, "least_direct_gap_eV": 0.47, "density_g_per_cm3": 7.18, "volume_Å3_per_atom": 11.28, "magnetic_order_without_4f_moments": "antiferromagnetic", "kind_of_order_is_decided_in_this_method": true, "net_moment_without_4f_moments_μB_per_formula_unit": 0.0, "dimensions_of_bonding": 3, "is_polar": false, "nearest_neighbours_Å": {"Cu–O": 1.84, "Sm–O": 2.41}, "neighbours": {"Sm": "8 O (2 at 2.41, 2 at 2.43 and 4 at 2.44 Å) [distorted SmO₈ triangular dodecahedron]", "Cu1": "4 O (2 at 1.92 and 2 at 1.94 Å) and 2 Cu at 2.85 Å [CuO₄ square, angles 85 to 95°]", "Cu2": "4 O (2 at 1.84 and 2 at 1.86 Å) and 2 Cu at 2.88 Å [CuO₄ square]", "O1": "2 Cu at 1.84 and 1.94 Å (112° apart) and 2 Sm at 2.41 and 2.44 Å", "O2": "2 Cu at 1.86 and 1.92 Å (114° apart) and 2 Sm at 2.43 and 2.44 Å"}, "shortest_distances_of_other_pairs_Å": {"Sm–Cu": 3.38, "Sm–Sm": 3.72}, "lowest_mixture_of_other_formulas": [{"formula": "SmCuO3", "space_group": "Pbcm", "share_of_atoms": 0.714, "formation_energy_eV_per_atom": -2.258, "structure_is_from": "Alexandria"}, {"formula": "CuO", "space_group": "C2/c", "share_of_atoms": 0.286, "formation_energy_eV_per_atom": -0.771, "structure_is_from": "the Materials Project"}], "energy_above_that_mixture_meV_per_atom": -49}, "notes_on_the_results": {"notes": ["Through its 8 O, Sm shares edges with 4 Sm and 4 Cu, and corners with 8 Cu. Through its 4 O, each Cu shares edges with 2 Sm, and corners with 4 Sm and 4 Cu (Cu–O–Cu 112 to 114°).", "An estimate puts this formula's other structure higher. It rests on a stored DFT result in VASP's r²SCAN, shifted by a fit to the scale of our DFT code's r²SCAN. Only the shift depends on a structure that a learned potential relaxed. The nearest is in space group I4_1/a, and is estimated to lie about 5 meV per atom higher.", "The band gap is indirect, from a point near k = (0.37, 0.71, −0.14) to the zone-boundary point k = (0, 1, 0). The least direct gap lies at the zone-boundary point k = (0, 1, 0). Here k is in the reciprocal axes of the conventional cell.", "Without a U, the gap in r²SCAN of a compound with moments on an open d shell can be several times too narrow."]}, "run_times": {"relaxation_and_ground_state": ["The learned potential PET-OMat, first guess at the structure, which DFT may not use (14 atoms): 9 s on 4 vCPUs (Intel Xeon).", "Our DFT code, r²SCAN single point, 6 runs (14 atoms): from 8 s (5×5×5 k-mesh, light settings) to 32 s (5×5×5 k-mesh, spin-polarised, light settings) on 4 vCPUs (Intel Xeon), summing to 1.7 min.", "Our DFT code, r²SCAN single point, 13 runs (spin-polarised): from 9 s (14 atoms, 5×5×5 k-mesh, light settings) to 37 s (14 atoms, 588 k-points) on 16 vCPUs (Intel Xeon), summing to 5.9 min.", "Our DFT code, r²SCAN relaxation, 2 runs (14 atoms, 245 k-points, spin-polarised): 32 s (8 steps) and 54 s (5 steps) on 16 vCPUs.", "Our DFT code, r²SCAN single point with band energies, 2 runs (14 atoms, 245 k-points, spin-polarised): 31 s (bands at 37 k-points) and 66 s (bands at 397 k-points) on 16 vCPUs (Intel Xeon).", "Together these used 2.5 vCPU-hours."]}}